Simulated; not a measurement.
{"formula": "Sr2MgN2", "space_group": "Ibam", "property": "surface energy and band edges", "of": {"face": "(1 0 1)", "termination": "Sr, with N at 0.29 Å beneath it as cut"}, "method": {"name": "r²SCAN on a slab, with HSE06 for the band edges that are marked so", "program": "our DFT code", "known_error": "In our tests on ten faces, ionisation energies were on average 0.4 eV off in HSE06 and 0.8 in r²SCAN, and up to 1.1 and 1.7 too low (MgO), and seven faces' affinities 0.3 and 0.4 eV off on average, and up to 0.9 and 1.2; the surface energy is untested."}, "notes": ["The band edges are the crystal's own, and leave out the face's states in the gap.", "The cut breaks 14.3 Sr–N (2.64 to 2.93 Å) and 4.8 Mg–N (2.16 Å) bonds per nm², for the two new faces together.", "The slab is bare and stoichiometric. A learned potential (PET-OMat) chose its cut and starting positions, from which r²SCAN relaxed it, with its middle held. A reconstruction may have been missed.", "The remaining notes are on the crystal's structure and ground state.", "The gap in r²SCAN is typically 20 to 30% too narrow, by our tests."], "caution": "Some of these results are doubtful; see the notes after them.", "structure": {"cell": {"a": 6.058, "b": 10.223, "c": 5.507}, "sites": [["Sr", "8j", 0.1418, 0.35, 0], ["Mg", "4a", 0, 0, 0.25], ["N", "8j", 0.2138, 0.1029, 0]], "relaxed_in": "r²SCAN", "starting_structure": "a calculated one from the Alexandria database", "slab": {"atoms": 50, "thickness_A": 20.4, "surface_cell": {"a": 6.55, "b": 6.55, "gamma": 102.6}}}, "values": {"surface_energy_J_per_m2": 0.94, "ionisation_energy_eV": 2.33, "electron_affinity_eV": 0.93, "ionisation_energy_hse06_eV": 2.62, "electron_affinity_hse06_eV": 0.59, "gap_at_face_eV": 0.51, "empty_surface_states_below_conduction_bottom_eV": 0.89, "tensile_surface_stress_averaged_over_directions_N_per_m": 0.0, "outer_atoms_move_out_from_slab_middle_A": {"Sr": -0.16}}, "ground_state": {"method": "r²SCAN", "program": "our DFT code", "energy_above_hull_meV_per_atom": 70, "magnetic_order": "none"}, "repeats": [{"of": "a slab", "report": ["VASP repeated this slab, with its atoms where our DFT code left them. Its figures, with our DFT code's in brackets, are: surface energy 0.94 J/m² (0.94 J/m²); surface stress -0.1 N/m (0.0 N/m); ionisation energy 2.34 eV (2.33 eV); electron affinity 0.94 eV (0.93 eV).", "Its runs were for 2 slabs together."]}], "notes_on_the_results": {"notes": ["Those differ slightly, which adds to the error of any difference between the runs, and can by itself fail a check.", "The surface stress isn't converged with thickness: a thinner slab gives -0.3 N/m."]}, "run_times": {"this_property": ["The learned potential PET-OMat, first guess at the structure, which DFT may not use (10 atoms): 8 s on 4 vCPUs (AMD EPYC).", "The learned potential PET-OMat, screening and relaxations of candidate slabs, 3 runs (at most 128 atoms): from 66 s (1 face) to 5.2 min (14 faces) on 16 vCPUs (Intel Xeon), summing to 7.5 min.", "Our DFT code, r²SCAN relaxation in a fixed cell, 6 runs (cell with vacuum): from 7 s (30 atoms, 9 k-points, 4 steps) to 86 s (30 atoms, 36 k-points, 4 steps) on 16 vCPUs, summing to 3.7 min.", "Our DFT code, r²SCAN single point (30 atoms, 81 k-points, cell with vacuum): 36 s on 16 vCPUs (AMD EPYC).", "Our DFT code, r²SCAN single point, 6 runs: from 9 s (30 atoms, 9 k-points, cell with vacuum) to 37 s (50 atoms, 25 k-points, cell with vacuum) on 16 vCPUs, summing to 2.2 min.", "Our DFT code, r²SCAN single point, 3 runs: from 11 s (10 atoms, 210 k-points) to 26 s (30 atoms, 9 k-points, cell with vacuum) on 4 vCPUs, summing to 51 s.", "Our DFT code, r²SCAN single point with band energies, 2 runs (cell with vacuum): 26 s (40 atoms, 30 k-points, bands at 22 k-points) and 48 s (50 atoms, 25 k-points, bands at 20 k-points) on 16 vCPUs (AMD EPYC).", "Our DFT code, r²SCAN single point with band energies, 2 runs (10 atoms, bands at 1 k-point): 10 s (48 k-points) and 13 s (5×5×5 k-mesh) on 4 vCPUs (Intel Xeon).", "Our DFT code, HSE06 single point with band energies (10 atoms, 5×5×5 k-mesh, bands at 1 k-point): 9 s on 16 vCPUs (AMD EPYC).", "Our DFT code, HSE06 single point, 2 runs (30 atoms, 9 k-points, cell with vacuum): 19 to 35 s each on 16 vCPUs (AMD EPYC).", "Together these used 4.5 vCPU-hours.", "These runs were for 3 cuts of its faces together."]}}